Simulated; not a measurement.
{"formula": "Ni8As", "space_group": "I4/mmm", "property": "plasma frequency and Fermi velocity", "method": {"name": "r²SCAN", "program": "The DFT code and BoltzTraP2 26.3.1", "known_error": "In our tests on 28 metals, its plasma frequencies missed the measured ones by 13% in the median and were mostly too high, most of all in the magnets Fe and FeSn, at 1.7 and 2.6 times the measured."}, "notes": ["BoltzTraP2 interpolated the bands from 1380 irreducible k-points. The sums over the Fermi surface are at 300 K, without spin–orbit coupling. The plasma frequency is Drude's, unscreened. All electrons are taken to have one mean free path λ, which isn't calculated. Correlations that make electrons heavier are left out.", "These are the figures of the magnetic order that is given, and can change much with that order.", "The remaining notes are on the crystal's structure and ground state.", "r²SCAN can give a metal moments that are too large, or that the real one lacks, and can choose the wrong order."], "structure": {"cell": {"a": 7.414, "c": 3.539}, "sites": [["Ni", "8h", 0.3328, 0.3328, 0], ["Ni", "8i", 0.3353, 0, 0], ["As", "2a", 0, 0, 0]], "relaxed_in": "r²SCAN", "starting_structure": "a calculated one from the Alexandria database"}, "values": {"plasma_frequency_eV": 4.31, "rms_fermi_velocity_1e5_m_per_s": 2.94, "resistivity_times_mean_free_path_1e-16_ohm_m2": 8.88, "lowest_plasma_frequency_eV": 4.28, "highest_plasma_frequency_eV": 4.36, "resistivity_times_mean_free_path_along_best_axis_1e-16_ohm_m2": 8.33, "resistivity_times_mean_free_path_along_worst_axis_1e-16_ohm_m2": 9.18, "spin_polarisation_of_current_percent": 10}, "ground_state": {"method": "r²SCAN", "program": "dft", "energy_above_hull_meV_per_atom": 46, "magnetic_order": "ferromagnetic"}, "notes_on_the_results": {"notes": ["The plasma frequency is 4.28 eV in the ab plane and 4.36 along c, with a root mean square of 4.31.", "The resistivity times λ is 9.18 × 10⁻¹⁶ Ω m² in the ab plane and 8.33 along c, with a harmonic mean of 8.88.", "The mean plasma frequency is 3.19 eV for the majority spin and 2.89 eV for the minority spin, which add in squares. In these sums the two spins have 0.21 and 0.68 states per eV and atom, with root-mean-square velocities of 4.51 and 2.26 × 10⁵ m/s. With one relaxation time, the current's spin polarisation is 10%, in favour of the majority spin."]}, "run_times": {"this_property": ["r²SCAN single point with band energies, 10 runs (9 atoms, 1,029 k-points, spin-polarised): from 17 s (bands at 110 k-points) to 33 s (bands at 320 k-points) on 16 vCPUs (AMD EPYC), summing to 4.1 min.", "BoltzTraP2, band interpolation and Boltzmann transport, 4 runs (9 atoms, 18 bands): from 9 s (110 irreducible k-points) to 27 s (1,380 irreducible k-points) on 4 vCPUs (AMD EPYC), summing to 60 s.", "Together these used 69 vCPU-minutes."]}}